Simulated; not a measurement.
{"formula": "FrAgF6", "space_group": "R-3m", "property": "relaxed structure and formation energy", "method": {"name": "r²SCAN", "program": "dft", "known_error": "On oxides and halides in our tests, it missed measured formation enthalpies by 0.07 eV per atom and volumes by 1% on average."}, "notes": ["A learned potential took the relaxation's first steps, and DFT finished it. No distortion of lower symmetry was looked for, except any that an order of spins or orbitals brings, so the crystal may be unstable against one.", "The values with spin–orbit coupling rest on a further run, with no atom moved. All the others leave it out.", "The hull is built from a list of measured and predicted phases of these elements, in the same method. Most of those were relaxed by a learned potential and then loosely by DFT, which in a few left the potential's cell as it was.", "The formation energy is relative to bcc Fr (a calculated form, as the solid has never been made), fcc Ag and F₂ molecules.", "Our list of phases has no other structure of this formula, so none was compared.", "Nearly all the compounds of Fr from which the hull is built are copies of like elements' compounds, so a missing competing phase is likelier than usual.", "Francium has no stable isotope, so this crystal is radioactive.", "In our tests on oxides and fluorides of Cu or Ag that is beyond divalent, the gap in r²SCAN was typically 45 to 65% narrower than HSE06's, which may itself be too wide.", "With spin–orbit coupling a gap in r²SCAN is usually too narrow, so it needn't be nearer the real one than the gap without."], "values": {"formation_energy_eV_per_atom": -1.508, "energy_above_hull_meV_per_atom": 0, "band_gap_eV": 2.11, "gap_is_direct": false, "least_direct_gap_eV": 2.13, "density_g_per_cm3": 4.87, "volume_Å3_per_atom": 18.97, "magnetic_order": "none", "formation_energy_with_spin_orbit_eV_per_atom": -1.515, "band_gap_with_spin_orbit_eV": 1.89, "least_direct_gap_with_spin_orbit_eV": 2.03, "dimensions_of_bonding": 3, "is_polar": false, "nearest_neighbours_Å": {"Ag–F": 1.89, "Fr–F": 3.12}, "neighbours": {"Fr": "12 F (6 at 3.12 and 6 at 3.32 Å)", "Ag": "6 F at 1.89 Å [AgF₆ octahedron]", "F": "1 Ag at 1.89 Å and 2 Fr at 3.12 and 3.32 Å"}, "lowest_mixture_of_other_formulas": [{"formula": "FrAgF5", "space_group": "Immm", "share_of_atoms": 0.875, "formation_energy_eV_per_atom": -1.673, "structure_is_by_analogy": true}, {"formula": "F2", "space_group": "C2/c", "share_of_atoms": 0.125, "formation_energy_eV_per_atom": -0.048, "structure_is_from": "the Materials Project"}], "energy_above_that_mixture_meV_per_atom": -38}, "structure": {"cell": {"a": 8.049, "c": 8.114}, "sites": [["Fr", "3a", 0, 0, 0], ["Ag", "3b", 0, 0, 0.5], ["F", "18h", 0.11, 0.89, 0.6368]], "relaxed_in": "r²SCAN", "before_relaxation": {"source": "a guess, made by putting other elements into another crystal's structure, with its cell estimated from like compounds, by learned potentials and a fit to DFT's volumes", "space_group": "R-3m", "cell": {"a": 8.007, "c": 7.955}, "sites": [["Fr", "3a", 0, 0, 0], ["Ag", "3b", 0, 0, 0.5], ["F", "18h", 0.112, 0.888, 0.6431]]}}, "notes_on_the_results": {"notes": ["The relaxed crystal is itself among the listed phases, one built by analogy with a form of CsAgF₆.", "No moments survive from a start with parallel spins.", "The band gap is indirect, from the zone-boundary point k = (0, 1, 0.5) to the zone-boundary point k = (0.5, 0.5, 0). The least direct gap lies at the zone-boundary point k = (0.5, 0.5, 0). Here k is in the reciprocal axes of the conventional cell."]}, "run_times": {"relaxation_and_ground_state": ["The learned potential PET-MAD, first guess at the structure, which DFT may not use (8 atoms): 11 s on 4 vCPUs (AMD EPYC).", "r²SCAN single point, 3 runs (8 atoms): from 4 s (54 k-points) to 23 s (7×7×7 k-mesh) on 4 vCPUs (Intel Xeon), summing to 47 s.", "r²SCAN relaxation (8 atoms, 80 k-points, 5 steps): 23 s on 4 vCPUs (Intel Xeon).", "r²SCAN single point with band energies, 3 runs (8 atoms, 80 k-points): from 4 s (bands at 11 k-points) to 17 s (bands at 47 k-points) on 4 vCPUs (Intel Xeon), summing to 31 s.", "r²SCAN+SOC single point with band energies (8 atoms, 54 k-points, bands at 7 k-points): 23 s on 4 vCPUs (Intel Xeon).", "r²SCAN+SOC single point with band energies (8 atoms, 54 k-points, with a search for the band edges over many further k-points): 50 s on 16 vCPUs (AMD EPYC).", "Together these used 22 vCPU-minutes."]}}